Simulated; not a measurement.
{"formula": "Sc2AsP", "space_group": "P4/mmm", "property": "Bader charges", "method": {"name": "r²SCAN, with Bader's analysis of the density", "program": "our DFT code", "known_error": "In our tests on over 100 crystals, our DFT code's and VASP's mean charges of an element differed by 0.01 e in the median, and by about 0.3 e at most, in perchlorates, where our DFT code's match a calculation with all the electrons."}, "notes": ["A Bader charge is not an oxidation state: in a salt it's usually smaller, and in an alloy it also counts how the atoms share the space.", "Our own script averages the atoms' charges, and gives any maximum of the density on a bond between two like atoms of a non-metal or metalloid to those atoms.", "Electrons between the atoms, as in an electride, count as an atom's unless the density has a maximum there."], "caution": "The crystal's structure or ground state is in some doubt; see the notes after the results.", "structure": {"cell": {"a": 3.817, "c": 5.398}, "sites": [["Sc", "1a", 0, 0, 0], ["Sc", "1d", 0.5, 0.5, 0.5], ["As", "1b", 0, 0, 0.5], ["P", "1c", 0.5, 0.5, 0]], "relaxed_in": "r²SCAN", "starting_structure": "a calculated one from the Alexandria database"}, "values": {"mean_charges_e": {"Sc": 1.69, "As": -1.65, "P": -1.74}, "mean_basin_volumes_Å3": {"Sc": 10.8, "As": 28.9, "P": 28.2}}, "ground_state": {"method": "r²SCAN", "program": "our DFT code", "energy_above_hull_meV_per_atom": 11, "magnetic_order": "none"}, "notes_on_the_results": {"notes": ["The remaining notes are on the crystal's structure and ground state.", "Another structure of this formula, one from Alexandria in space group R-3m, lies 7 meV per atom below the crystal."]}, "run_times": {"this_property": ["Our DFT code, r²SCAN single point with Bader charges (4 atoms, 2,592 k-points): 9 s on 4 vCPUs (AMD EPYC)."]}}